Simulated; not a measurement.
{"material": "amorphous SiO₂/largely crystalline HfO₂ with an oxide layer of W, at 3.6×10¹⁴ cations/cm²", "family": "thinner and thicker dipole layers between amorphous silica and largely crystalline hafnia", "design": {"dopant": "W", "codopant": null, "share": 50, "cations": 4}, "added_cations_1e14_per_cm2": {"W": 3.63}, "method": "Learned potentials made this structure. NEP89 quenched the two films, and PET-MAD relaxed them, and then, with every mass set to 25 u, melted the middle of the stack at 5000 K, held it at 3200 K for 4.5 ps, cooled it to 1400 K in 9 ps and then to 100 K, and relaxed it. r²SCAN at 500 eV (PAW, Γ point, dipole correction) then relaxed it for up to 12 steps, towards 0.12 eV/Å. Atoms tagged 0 stayed where the potentials put them, and those tagged 2 moved as one body. The undoped stacks' and crystalline oxides' values were calculated beforehand in the DFT code, with the same PAW files. A threshold shift is the vacuum step of a blank, which is the same stack with a layer of HfO₂, less this stack's. The blank's layer has as many cations as this one. What HSE06 adds to the blank is taken from a blank with eight. No cell was tested for whether bonds still join the silica to the hafnia.", "check_against_measurements": "At this dose the method failed its check. With La, Al and Y, mean shifts from the blank were 0.165 V off, where predicting no shift gives 0.166, though the three came out in the measured order. From the stack with no layer, which wasn't the check's zero, they were 0.05 V off. The measured values were interpolated or scaled from other doses, and the other elements and quantities are unchecked at this one. No measured shift was compared for W.", "limits": "There is no silicon channel, gate metal or fixed charge, and the layer was put at the interface by hand. The potentials have no explicit long-range electrostatics. PET-MAD's energies favour large dipoles more than r²SCAN's do, so it probably exaggerates differences between layers. The slab's free faces can set its gap. The melt's height is fixed by an assumed volume for each oxide, which the added thickness mostly repeats.", "note": "This is one small glass. Its step scatters from glass to glass by 0.6 to 1.2 V, depending on the layer, so only the mean of many is a prediction. A state's shares are as the DFT code divides it among the atoms, and another division would give other shares.", "zero_of_the_shifts": "The blank only adds HfO₂ to HfO₂, which should shift nothing, yet its vacuum step lies 0.21 ± 0.05 V from that of the stack with no layer, for an unknown cause. So the zero of these shifts is unsure by about that much, and those from the blank were mostly more negative than the measured ones. This layer's mean shift is negative from the blank and positive from the stack with no layer, so the calculation doesn't show which way it moves a threshold.", "threshold_shift_of_all_cells_V": {"mean": -0.189, "standard_error": 0.075, "cells": 126, "mean_from_the_stack_with_no_layer": 0.023}, "r2SCAN": {"vacuum_step_hafnia_less_silica_eV": -0.668, "slab_gap_eV": 2.486, "highest_filled_state_shares": {"O": 0.96, "Si": 0.0, "Hf": 0.04, "W": 0.0}, "lowest_empty_state_shares": {"O": 0.38, "Si": 0.02, "Hf": 0.03, "W": 0.57}, "threshold_shift_V": -1.184, "largest_force_left_eV_per_angstrom": 0.102, "dopants": {"W": {"effective_coordination_number": 4.47, "oxygen_bond_angstrom": 1.842, "share_of_its_oxygens_on_Si": 0.32, "share_of_its_oxygens_on_Hf": 0.58}}, "Si_O_Si_bridges": 43, "oxygens_on_one_Si": 10, "O_O_bonds": 0}, "structure_from_the_learned_potentials": {"cell_angstrom": [10.5, 10.5, 29.0], "elements": "O O O O Si O Si O O O O O Si O O Si Si Si O Si Si O O O Si O Si O O Si O O O Si O O O O O Si Si O O Si O O O O O Si Si O O O O O O Si Si O Si O O O Si Si O O Si O O Si O O Hf Hf O O O O O O O O O Hf Hf O Hf O Hf Hf Hf Hf O O Hf O Hf O O O O O O O O Hf Hf O Hf Hf Hf O O O Hf O O O O O O Hf O Hf O O O O O O Hf Hf O O O Hf O O O O Hf Hf O O W O O O W O W W O O O O O O", "tags": "1011000011011110101110010000111011011111000100010111010000001110010100101121121211222112121112222122121112122222112222212112111112122121111222121111111111111111", "positions_angstrom": [[4.305, 7.622, 10.622], [8.443, 6.073, 7.982], [6.967, 3.338, 10.49], [5.207, 9.763, 12.029], [9.724, 2.888, 8.463], [2.887, 0.908, 8.168], [4.263, 3.494, 7.136], [10.034, 6.24, 5.972], [0.856, 9.066, 10.266], [0.193, 9.33, 12.781], [4.219, 4.968, 6.469], [10.23, 6.416, 10.401], [3.47, 1.864, 9.461], [5.534, 5.447, 9.634], [1.231, 4.962, 15.783], [7.697, 0.242, 5.993], [9.698, 8.909, 13.994], [8.454, 5.959, 6.349], [7.095, 1.008, 11.432], [2.602, 4.035, 11.427], [4.229, 7.551, 14.799], [3.634, 6.554, 8.33], [2.22, 6.694, 6.166], [5.929, 5.109, 12.183], [1.938, 1.7, 7.081], [7.77, 4.581, 5.758], [6.352, 8.117, 6.252], [4.83, 7.526, 6.108], [2.022, 0.72, 18.776], [5.825, 0.176, 10.87], [0.554, 2.168, 14.054], [3.028, 2.708, 6.38], [8.911, 8.842, 9.2], [9.149, 5.695, 9.414], [8.655, 2.882, 7.276], [9.077, 1.958, 9.668], [4.463, 7.534, 13.194], [3.599, 4.134, 12.734], [2.604, 2.545, 10.703], [8.033, 2.198, 10.887], [7.491, 9.409, 8.636], [9.236, 10.458, 5.549], [0.541, 7.594, 8.067], [1.257, 8.644, 11.785], [6.641, 9.567, 5.52], [3.904, 3.24, 8.728], [10.012, 4.357, 9.098], [6.499, 9.693, 9.828], [6.643, 8.289, 7.835], [4.132, 6.24, 9.802], [6.57, 4.889, 10.718], [2.728, 9.232, 12.032], [7.672, 0.173, 7.627], [1.324, 7.071, 12.166], [0.144, 10.117, 7.834], [0.609, 8.67, 5.666], [5.844, 3.1, 6.964], [0.024, 8.908, 8.915], [0.727, 7.261, 6.466], [7.322, 1.73, 5.441], [0.283, 5.857, 11.855], [10.287, 7.823, 15.09], [3.07, 5.252, 10.479], [1.306, 0.767, 5.909], [0.179, 10.134, 6.204], [4.178, 8.52, 11.962], [0.671, 2.4, 7.882], [7.943, 5.663, 10.492], [3.73, 6.478, 6.733], [7.495, 7.1, 5.707], [4.69, 1.064, 10.143], [7.357, 3.101, 6.347], [7.168, 1.784, 18.902], [4.588, 1.936, 19.918], [7.423, 7.125, 23.131], [2.605, 4.025, 19.798], [8.461, 2.548, 15.023], [8.571, 1.875, 23.559], [3.708, 3.448, 18.101], [8.897, 3.627, 21.746], [7.261, 7.665, 16.192], [5.386, 7.137, 17.76], [3.321, 5.372, 23.556], [0.923, 3.622, 21.553], [0.884, 8.875, 23.512], [6.508, 5.753, 16.682], [0.44, 1.781, 18.156], [8.572, 8.873, 23.559], [9.26, 4.924, 18.179], [6.172, 3.627, 21.546], [1.442, 6.906, 16.4], [7.718, 1.958, 16.948], [3.802, 6.97, 18.96], [7.423, 3.625, 23.132], [3.327, 8.879, 23.555], [6.131, 8.877, 23.5], [4.763, 8.877, 22.026], [4.783, 6.041, 15.221], [10.015, 8.876, 22.037], [3.326, 1.876, 23.555], [2.967, 5.752, 17.297], [3.642, 3.625, 21.738], [9.315, 0.538, 17.651], [7.006, 0.12, 16.186], [1.075, 4.433, 11.8], [3.647, 7.126, 21.746], [6.26, 3.428, 17.012], [4.762, 1.877, 22.026], [7.426, 0.124, 23.132], [0.882, 1.877, 23.514], [10.014, 1.876, 22.038], [2.176, 3.624, 23.136], [3.791, 0.15, 19.279], [9.323, 3.064, 17.481], [8.895, 7.128, 21.741], [6.126, 5.376, 23.503], [2.176, 7.125, 23.137], [6.173, 7.124, 21.544], [0.925, 7.128, 21.552], [7.261, 5.021, 18.618], [3.646, 0.128, 21.739], [4.598, 5.098, 19.82], [3.782, 3.784, 15.285], [2.181, 0.125, 23.138], [2.181, 5.894, 19.826], [8.587, 0.066, 19.454], [5.045, 8.745, 15.488], [1.087, 3.719, 18.557], [4.821, 10.089, 17.695], [0.878, 5.38, 23.504], [9.895, 8.949, 19.859], [8.569, 5.378, 23.556], [4.76, 5.375, 22.028], [5.824, 3.448, 19.034], [6.13, 1.878, 23.499], [4.138, 8.771, 19.915], [9.955, 5.59, 19.949], [0.548, 7.284, 19.465], [9.912, 1.614, 19.914], [8.899, 0.125, 21.746], [0.925, 0.124, 21.557], [6.174, 0.125, 21.546], [8.59, 6.407, 14.49], [10.01, 5.379, 22.032], [10.367, 6.614, 17.702], [8.534, 5.497, 16.352], [2.57, 3.911, 16.554], [8.346, 8.154, 13.552], [9.293, 10.461, 14.435], [2.674, 7.729, 15.114], [5.156, 4.496, 13.803], [6.877, 5.289, 14.526], [6.284, 9.15, 16.92], [9.446, 1.706, 13.839], [7.243, 9.3, 18.498], [2.058, 7.932, 18.196], [8.988, 2.443, 12.198], [1.701, 2.332, 16.503], [5.821, 2.953, 13.922], [9.678, 5.672, 13.024]]}, "structure_after_r2SCAN": {"cell_angstrom": [10.5, 10.5, 29.0], "elements": "O O O O Si O Si O O O O O Si O O Si Si Si O Si Si O O O Si O Si O O Si O O O Si O O O O O Si Si O O Si O O O O O Si Si O O O O O O Si Si O Si O O O Si Si O O Si O O Si O O Hf Hf O O O O O O O O O Hf Hf O Hf O Hf Hf Hf Hf O O Hf O Hf O O O O O O O O Hf Hf O Hf Hf Hf O O O Hf O O O O O O Hf O Hf O O O O O O Hf Hf O O O Hf O O O O Hf Hf O O W O O O W O W W O O O O O O", "tags": "1011000011011110101110010000111011011111000100010111010000001110010100101121121211222112121112222122121112122222112222212112111112122121111222121111111111111111", "positions_angstrom": [[4.342, 7.614, 10.605], [8.443, 6.073, 7.982], [6.944, 3.334, 10.423], [5.248, 9.734, 12.024], [9.724, 2.888, 8.463], [2.887, 0.908, 8.168], [4.263, 3.494, 7.136], [10.034, 6.24, 5.972], [0.857, 9.1, 10.254], [0.235, 9.472, 12.754], [4.219, 4.968, 6.469], [10.206, 6.444, 10.393], [3.448, 1.879, 9.477], [5.527, 5.43, 9.598], [1.05, 5.265, 15.746], [7.697, 0.242, 5.993], [9.684, 9.12, 13.939], [8.454, 5.959, 6.349], [7.088, 1.032, 11.431], [2.565, 4.088, 11.427], [4.13, 7.72, 14.778], [3.634, 6.554, 8.33], [2.22, 6.694, 6.166], [5.887, 5.102, 12.147], [1.938, 1.7, 7.081], [7.77, 4.581, 5.758], [6.352, 8.117, 6.252], [4.83, 7.526, 6.108], [1.818, 1.073, 18.752], [5.819, 0.19, 10.877], [0.488, 2.506, 14.049], [3.028, 2.708, 6.38], [8.908, 8.84, 9.199], [9.14, 5.691, 9.419], [8.655, 2.882, 7.276], [9.073, 1.948, 9.654], [4.407, 7.527, 13.181], [3.559, 4.225, 12.726], [2.58, 2.591, 10.705], [8.014, 2.215, 10.854], [7.491, 9.409, 8.636], [9.236, 10.458, 5.549], [0.541, 7.594, 8.067], [1.266, 8.714, 11.779], [6.641, 9.567, 5.52], [3.904, 3.24, 8.728], [10.012, 4.357, 9.098], [6.489, 9.74, 9.803], [6.643, 8.289, 7.835], [4.137, 6.232, 9.794], [6.547, 4.878, 10.7], [2.759, 9.264, 11.973], [7.672, 0.173, 7.627], [1.286, 7.146, 12.171], [0.144, 10.117, 7.834], [0.609, 8.67, 5.666], [5.844, 3.1, 6.964], [0.024, 8.908, 8.915], [0.727, 7.261, 6.466], [7.322, 1.73, 5.441], [0.248, 5.928, 11.867], [10.22, 8.057, 15.064], [3.036, 5.277, 10.447], [1.306, 0.767, 5.909], [0.179, 10.134, 6.204], [4.191, 8.519, 11.932], [0.671, 2.4, 7.882], [7.93, 5.647, 10.491], [3.73, 6.478, 6.733], [7.495, 7.1, 5.707], [4.652, 1.073, 10.186], [7.357, 3.101, 6.347], [6.952, 2.097, 18.834], [4.397, 2.251, 19.848], [7.183, 7.466, 23.065], [2.347, 4.362, 19.743], [8.356, 2.747, 14.961], [8.331, 2.216, 23.493], [3.458, 3.734, 18.067], [8.657, 3.968, 21.68], [7.135, 7.979, 16.187], [5.208, 7.462, 17.722], [3.081, 5.713, 23.49], [0.684, 3.964, 21.487], [0.644, 9.216, 23.446], [6.392, 6.099, 16.689], [0.201, 2.084, 18.104], [8.332, 9.214, 23.493], [9.147, 5.214, 18.119], [5.932, 3.968, 21.48], [1.311, 7.205, 16.368], [7.489, 2.275, 16.88], [3.625, 7.288, 18.917], [7.184, 3.966, 23.066], [3.087, 9.22, 23.489], [5.891, 9.218, 23.434], [4.523, 9.218, 21.96], [4.676, 6.229, 15.283], [9.775, 9.217, 21.971], [3.086, 2.217, 23.489], [2.793, 6.034, 17.28], [3.403, 3.966, 21.672], [9.102, 0.836, 17.602], [6.819, 0.421, 16.105], [1.043, 4.504, 11.816], [3.407, 7.467, 21.68], [6.054, 3.753, 16.972], [4.522, 2.218, 21.959], [7.186, 0.465, 23.066], [0.642, 2.218, 23.448], [9.774, 2.218, 21.972], [1.936, 3.965, 23.07], [3.597, 0.48, 19.189], [9.099, 3.35, 17.404], [8.656, 7.47, 21.675], [5.886, 5.717, 23.437], [1.936, 7.466, 23.07], [5.933, 7.465, 21.478], [0.685, 7.469, 21.486], [7.118, 5.328, 18.558], [3.406, 0.469, 21.673], [4.382, 5.423, 19.754], [3.592, 4.045, 15.242], [1.941, 0.466, 23.071], [1.967, 6.229, 19.783], [8.36, 0.383, 19.404], [4.931, 8.966, 15.382], [0.801, 4.059, 18.519], [4.602, 10.379, 17.585], [0.639, 5.721, 23.438], [9.667, 9.278, 19.795], [8.329, 5.719, 23.489], [4.52, 5.716, 21.962], [5.623, 3.766, 18.985], [5.89, 2.219, 23.433], [3.938, 9.111, 19.849], [9.733, 5.947, 19.89], [0.347, 7.625, 19.406], [9.676, 1.952, 19.851], [8.659, 0.466, 21.68], [0.685, 0.466, 21.49], [5.934, 0.466, 21.48], [8.503, 6.632, 14.427], [9.77, 5.72, 21.965], [10.226, 6.907, 17.647], [8.406, 5.786, 16.292], [2.378, 4.196, 16.508], [8.338, 8.381, 13.467], [9.346, 10.682, 14.387], [2.572, 7.926, 15.034], [5.064, 4.71, 13.826], [6.752, 5.602, 14.429], [6.099, 9.46, 16.859], [9.418, 1.934, 13.826], [7.021, 9.62, 18.447], [1.886, 8.259, 18.147], [8.953, 2.558, 12.15], [1.483, 2.636, 16.477], [5.73, 3.188, 14.101], [9.622, 5.803, 13.024]]}, "run_times": ["melt and quench of 2 cells with the learned potential PET-MAD, 64 runs (160 atoms): 2,167 to 4,503 s each on 4 vCPUs (AMD EPYC, Intel Xeon).", "r²SCAN relaxation, 128 runs (160 atoms): 120 to 863 s each on 16 vCPUs (AMD EPYC, Intel Xeon).", "HSE06 single point, 4 runs (160 atoms): 440 to 1,287 s each on 16 vCPUs (AMD EPYC, Intel Xeon)."]}